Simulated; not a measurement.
{"material": "Ti₅Sn₃ on CdS(10-10)", "family": "metallic compounds on III–V and II–VI semiconductors", "design": {"semiconductor": "CdS", "face": "(10-10)", "contact": "Ti5Sn3"}, "name": "Ti₅Sn₃ on CdS(10-10)", "semiconductor": "CdS", "semiconductor_face": "(10-10)", "contact": "Ti5Sn3", "contact_structure": "relaxed from COD 1541129", "contact_space_group": "P6_3/mcm", "spin": "none, so any magnetic order is left out", "terminating_element": null, "segregated_element": null, "method": "Periodic cells of alternating semiconductor and contact, each with two interfaces and its own orientation of the contact, which takes the strain. The learned potential PET-MAD chose each cell's endings and arrangement. Our DFT code then relaxed all but the semiconductor's middle in r²SCAN (PAW, 480 eV). A barrier joins r²SCAN's Fermi level to the bulk's HSE06 band edges through the electrostatic potential in that middle, with spin–orbit coupling in the valence edge. It and the interface energy are means of the cell's two interfaces. The interface energy is against the bulk semiconductor and the strained contact, whose strain energy is the learned potential's, at the chemical potentials given, which are in the middle of any range that is left free, and against the pure element for any added atoms. That with no reservoir has each cell at the potentials that favour it least, of those that the two crystals allow. A relaxation has settled once its forces are under 0.12 eV/Å and the next step promises under 0.03 eV, or once they are under 0.35 eV/Å and two steps have gained under 0.03 eV.", "check_against_measurements": {"summary": "This method failed its comparison with measurements on such contacts. Against 47 published barriers of cleanly laid contacts on III–V crystals, nearly all pure metals and two on an antimony-covered face, it was 0.30 eV off (root mean square), and 0.19 eV too low on average. The difference between two contacts on one crystal was 0.22 eV off, which is worse than the 0.17 eV of predicting none, though the difference between two semiconductors under one metal did beat that. These compounds, the ordered alloys and interface energies are unchecked. So these values are this method's, and aren't known to be a real contact's.", "properties": {}}, "notes": ["every interface is clean and at 0 K; the search lets the outer 3 to 4 Å of each crystal mix, which for a reactive metal can take up most or all of the contact, as that may be only 11 Å thick", "the search is short and can miss the lowest arrangement, and the barriers have no image lowering or band bending", "the k-mesh is shifted to leave out the zone's centre, so states at a band's very edge aren't sampled; a negative barrier means that the Fermi level lies in the band, and its size is rough", "VASP supplied the band edges' small steps from the k-mesh to the true extrema, and the spin–orbit shift", "the comparison with measurements above has no II–VI crystal; in a separate one, electron barriers on ZnS, ZnTe and CdTe were nearly 0.4 eV too low"], "caution": "Some of these results are doubtful; see the notes after them.", "electron_barrier_eV": -0.02, "hole_barrier_eV": 2.18, "hse06_band_gap_eV": 2.16, "interface_energy_J_per_m2": -0.5, "interface_energy_with_no_reservoir_J_per_m2": 0.22, "values_are": "means over the cells", "cells_without_a_result": 0, "barrier_standard_error_eV": 0.14, "barrier_standard_error_is": "from the 0.14 eV by which such a contact's cells usually scatter", "chemical_potentials_against_the_elements_eV": {"Cd": -0.81, "S": -0.81, "Ti": -0.36, "Sn": -0.59}, "cells": [{"contact_face": "(0001)", "contact_strains_percent": [3.8, -2.6], "area_angstrom2": 56.5, "formula": "Cd27S32Sn15Ti28", "electron_barrier_eV": -0.02, "hole_barrier_eV": 2.18, "interface_energy_J_per_m2": -0.5, "k_mesh": [4, 4, 1], "largest_force_eV_per_angstrom": 0.065, "relaxation_settled": true, "thickest_mixed_layer_angstrom": 1.1, "contact_atoms": 43, "contact_atoms_over_3.6_angstrom_from_the_semiconductors": 26, "structure_from_the_learned_potential": {"lattice_angstrom": [[4.17, 6.778, 0.0], [-4.17, 6.778, 0.0], [-1.189, -1.202, 40.697]], "species": ["Ti", "Ti", "Sn", "Ti", "Sn", "Ti", "Ti", "Sn", "S", "Ti", "Ti", "S", "S", "Ti", "Cd", "S", "Cd", "Cd", "S", "Cd", "S", "S", "Cd", "Cd", "S", "Cd", "S", "Cd", "S", "Cd", "S", "Cd", "S", "Cd", "S", "Cd", "S", "Cd", "S", "Cd", "S", "Cd", "S", "Cd", "S", "Cd", "S", "Cd", "S", "Cd", "S", "Cd", "S", "Cd", "S", "Cd", "Cd", "S", "S", "S", "S", "Cd", "Cd", "Cd", "S", "Cd", "S", "S", "S", "Ti", "Ti", "S", "Sn", "Ti", "Sn", "Sn", "Ti", "Ti", "Ti", "Ti", "Sn", "Sn", "Ti", "Sn", "Ti", "Ti", "Ti", "Ti", "Sn", "Sn", "Ti", "Sn", "Ti", "Ti", "Ti", "Ti", "Sn", "Sn", "Ti", "Sn", "Ti", "Ti"], "cartesian_positions_angstrom": [[-0.883, 7.924, -15.698], [-0.8, 3.401, -15.662], [1.686, 8.207, -14.651], [0.009, 0.401, -14.485], [-1.861, 5.672, -14.39], [1.097, 5.538, -14.371], [0.183, 10.601, -14.328], [1.641, 2.807, -14.194], [3.237, 5.442, -13.078], [-0.895, 3.45, -12.873], [-0.665, 7.777, -12.602], [1.032, 9.523, -12.108], [0.217, 5.574, -12.058], [2.004, 7.127, -12.006], [0.575, 1.157, -11.711], [-1.513, 7.999, -10.304], [1.301, 3.587, -10.206], [-1.468, 3.042, -9.957], [2.838, 7.191, -9.876], [-2.061, 6.824, -8.038], [2.009, 4.152, -7.833], [-2.142, 4.246, -7.882], [2.101, 6.653, -7.489], [-0.078, 3.384, -6.576], [0.106, 0.831, -6.615], [-0.034, 10.156, -6.622], [-0.036, 7.605, -6.633], [0.0, 0.003, -4.214], [0.0, 11.004, -4.214], [0.0, 6.781, -4.214], [0.0, 4.226, -4.214], [2.085, 3.392, -3.01], [-2.085, 7.615, -3.01], [-2.085, 3.392, -3.01], [2.085, 7.615, -3.01], [-2.085, 6.781, -0.602], [-2.085, 4.226, -0.602], [2.085, 6.781, -0.602], [2.085, 4.226, -0.602], [0.0, 10.169, 0.602], [0.0, 7.615, 0.602], [0.0, 3.392, 0.602], [0.0, 0.837, 0.602], [0.0, 6.781, 3.01], [0.0, 4.226, 3.01], [0.0, 0.003, 3.01], [0.0, 11.004, 3.01], [-2.085, 3.392, 4.214], [2.085, 7.615, 4.214], [2.085, 3.392, 4.214], [-2.085, 7.615, 4.214], [2.053, 6.82, 6.615], [2.117, 4.261, 6.574], [-2.088, 6.784, 6.624], [-2.068, 4.221, 6.637], [-0.016, 10.132, 7.737], [0.068, 3.388, 7.729], [-0.022, 0.838, 7.832], [-0.012, 7.587, 7.908], [0.261, 4.266, 10.133], [-0.067, 10.97, 10.159], [4.01, 6.729, 10.198], [0.027, 6.829, 10.365], [-1.976, 3.41, 10.821], [-2.25, 7.384, 11.444], [-2.023, 10.029, 11.547], [2.124, 7.754, 11.607], [-1.405, 4.403, 13.253], [-0.422, 8.763, 13.408], [-1.827, 6.762, 13.8], [1.916, 8.946, 13.864], [1.942, 4.467, 14.107], [0.294, 1.544, 15.153], [-0.107, 4.343, 15.364], [1.091, 11.229, 15.546], [0.408, 7.04, 15.597], [-1.189, 9.548, 15.56], [2.929, 5.882, 15.772], [2.115, 8.895, 16.751], [-2.159, 6.78, 16.766], [3.757, 7.124, 18.215], [-0.403, 8.514, 18.19], [1.121, 2.788, 18.029], [-1.163, 4.444, 18.095], [1.205, 5.956, 18.284], [-0.008, 11.216, 18.265], [2.1, 8.967, 19.512], [-2.079, 6.7, 19.526], [0.442, 1.802, 20.871], [0.42, 7.159, 20.877], [3.045, 6.089, 20.934], [1.157, 11.224, 20.918], [-1.162, 9.691, 20.91], [-0.059, 4.478, 20.837], [-2.068, 6.744, 22.259], [2.132, 8.926, 22.272], [3.803, 7.126, 23.636], [-0.364, 8.546, 23.591], [1.191, 2.813, 23.645], [-1.086, 4.453, 23.591], [1.246, 5.992, 23.437], [0.117, 11.225, 23.619]]}, "structure_relaxed_in_r2scan": {"lattice_angstrom": [[4.17, 6.778, 0.0], [-4.17, 6.778, 0.0], [-1.16, -1.188, 40.678]], "species": ["Ti", "Ti", "Sn", "Ti", "Sn", "Ti", "Ti", "Sn", "S", "Ti", "Ti", "S", "S", "Ti", "Cd", "S", "Cd", "Cd", "S", "Cd", "S", "S", "Cd", "Cd", "S", "Cd", "S", "Cd", "S", "Cd", "S", "Cd", "S", "Cd", "S", "Cd", "S", "Cd", "S", "Cd", "S", "Cd", "S", "Cd", "S", "Cd", "S", "Cd", "S", "Cd", "S", "Cd", "S", "Cd", "S", "Cd", "Cd", "S", "S", "S", "S", "Cd", "Cd", "Cd", "S", "Cd", "S", "S", "S", "Ti", "Ti", "S", "Sn", "Ti", "Sn", "Sn", "Ti", "Ti", "Ti", "Ti", "Sn", "Sn", "Ti", "Sn", "Ti", "Ti", "Ti", "Ti", "Sn", "Sn", "Ti", "Sn", "Ti", "Ti", "Ti", "Ti", "Sn", "Sn", "Ti", "Sn", "Ti", "Ti"], "cartesian_positions_angstrom": [[-0.888, 7.909, -15.688], [-0.825, 3.411, -15.654], [1.679, 8.232, -14.62], [-0.016, 0.354, -14.557], [-1.856, 5.677, -14.322], [1.101, 5.567, -14.428], [0.19, 10.616, -14.334], [1.622, 2.831, -14.228], [3.216, 5.446, -13.072], [-0.886, 3.432, -12.895], [-0.653, 7.85, -12.731], [1.066, 9.516, -12.096], [0.168, 5.65, -12.115], [2.025, 7.14, -11.993], [0.65, 1.043, -11.809], [-1.464, 8.032, -10.299], [1.312, 3.511, -10.216], [-1.432, 3.093, -9.98], [2.9, 7.201, -9.874], [-2.073, 6.837, -8.082], [2.011, 4.171, -7.815], [-2.146, 4.257, -7.858], [2.094, 6.675, -7.523], [-0.078, 3.387, -6.594], [0.104, 0.834, -6.601], [-0.044, 10.149, -6.639], [-0.045, 7.601, -6.627], [0.0, 0.003, -4.214], [0.0, 11.004, -4.214], [0.0, 6.781, -4.214], [0.0, 4.226, -4.214], [2.085, 3.392, -3.01], [-2.085, 7.615, -3.01], [-2.085, 3.392, -3.01], [2.085, 7.615, -3.01], [-2.085, 6.781, -0.602], [-2.085, 4.226, -0.602], [2.085, 6.781, -0.602], [2.085, 4.226, -0.602], [0.0, 10.169, 0.602], [0.0, 7.615, 0.602], [0.0, 3.392, 0.602], [0.0, 0.837, 0.602], [0.0, 6.781, 3.01], [0.0, 4.226, 3.01], [0.0, 0.003, 3.01], [0.0, 11.004, 3.01], [-2.085, 3.392, 4.214], [2.085, 7.615, 4.214], [2.085, 3.392, 4.214], [-2.085, 7.615, 4.214], [2.051, 6.823, 6.632], [2.118, 4.268, 6.564], [-2.093, 6.77, 6.638], [-2.069, 4.212, 6.634], [-0.024, 10.131, 7.763], [0.074, 3.389, 7.755], [-0.022, 0.841, 7.833], [-0.021, 7.59, 7.901], [0.267, 4.287, 10.126], [-0.068, 10.961, 10.166], [3.99, 6.724, 10.231], [0.008, 6.856, 10.399], [-1.964, 3.41, 10.85], [-2.277, 7.403, 11.469], [-2.022, 10.016, 11.587], [2.115, 7.758, 11.605], [-1.41, 4.431, 13.239], [-0.404, 8.716, 13.439], [-1.843, 6.748, 13.871], [1.904, 9.029, 13.947], [1.965, 4.485, 14.076], [0.286, 1.544, 15.146], [-0.101, 4.328, 15.331], [1.076, 11.236, 15.582], [0.392, 7.03, 15.586], [-1.227, 9.535, 15.538], [2.886, 5.865, 15.782], [2.109, 8.89, 16.719], [-2.15, 6.778, 16.767], [3.756, 7.136, 18.2], [-0.403, 8.537, 18.165], [1.147, 2.804, 17.995], [-1.153, 4.438, 18.085], [1.185, 5.997, 18.232], [-0.006, 11.226, 18.276], [2.091, 8.963, 19.503], [-2.062, 6.714, 19.512], [0.46, 1.814, 20.838], [0.46, 7.131, 20.87], [3.069, 6.079, 20.91], [1.17, 11.231, 20.92], [-1.12, 9.645, 20.916], [-0.06, 4.469, 20.829], [-2.05, 6.774, 22.232], [2.143, 8.931, 22.249], [3.821, 7.153, 23.61], [-0.354, 8.557, 23.591], [1.217, 2.837, 23.593], [-1.087, 4.463, 23.561], [1.275, 5.992, 23.48], [0.088, 11.238, 23.618]]}}], "notes_on_the_results": {"notes": ["in cell 1 the two interfaces together are rich in the semiconductor's anions, as the search could choose among a face's endings and add atoms; a real contact with fewer to draw on could have another barrier", "at electron barriers under 0.18 eV the Fermi level is inside r²SCAN's own conduction band, whose electrons may hold the barrier up", "a negative interface energy may mean that the two crystals gain by reacting, or may come from where a free chemical potential was put in its range. The barrier is that of the arrangements found, and another search could give a different one", "the search could add or remove atoms at the chemical potentials given, as if from a reservoir, and the interface energy includes what that gained; had the two crystals been their only source, with pure elements left over, the same cells would give 0.22 J/m², or less if those elements reacted in turn", "the calculated gap is 0.2 to 0.4 eV narrower than the measured one"]}, "run_times": ["structure search with the learned potential PET-MAD (102 atoms): 649 s on 16 vCPUs (AMD EPYC).", "r²SCAN relaxation in our DFT code (102 atoms): 281 s on 16 vCPUs (Intel Xeon).", "r²SCAN single point in our DFT code (102 atoms): 371 s on 16 vCPUs (AMD EPYC)."]}